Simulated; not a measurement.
{"fragment": "O", "formula": "O", "covered_by": "CO*, 6 in the cell, or 6.2 a nm²", "face": "CsCl-type RuSi(110)", "about": "Part of a network of reactions for the thermal atomic layer deposition of RuSi on itself. The slab was cut from the crystal at rev-vdW-DF2's lattice (a = 2.931 Å), and is 6.3 Å thick, with its lowest 50% of atoms held and Ru and Si outermost. In rev-vdW-DF2 it had the lowest surface energy of 8 endings of 5 low-index faces that aren't polar, each in its smallest cell, at chemical potentials midway between those of the film's equilibria with its two neighbouring solids. In rev-vdW-DF2's tests of this slab with Cl, CO and an adatom, a finer k-mesh than the energies' moved an energy of adsorption by up to 0.03 eV (1.5%), a wider cell (where the site was the same) by 0.02 eV (1.1%), and more held layers by 0.04 eV (2.2%), where the percentages are of those energies' mean size. The film is taken to be this form of the crystal, though it may grow in another, or be amorphous.", "method": "Plane-wave PAW DFT in our DFT code. rev-vdW-DF2 made the structures and vibrations, from starts that learned potentials proposed, and r²SCAN+rVV10, optB88-vdW and RPBE are single points on those structures. optB88-vdW is close kin to rev-vdW-DF2, so their agreement shows little. RPBE has no dispersion, so it binds large fragments too weakly, to the slab and to each other. A star marks what is adsorbed. Energies are electronic, with no zero-point energy unless they say so. PET-MAD ran with D3 dispersion. The slab is Ru32Si32, with its lowest 32 atoms held, in a cell of 0.97 nm² by 22.5 Å, with a dipole correction. Its k-mesh is 2×2 shifted for structures and 3×3 for energies, which are extrapolated from a Gaussian smearing of 0.2 eV. Each energy had a search for lower electronic states. rev-vdW-DF2's also tested for a magnet, and the other methods have spin only where it found one. In a bond or a structure the slab's atoms are marked (s) and the layer's (l), and z is from the slab's highest atom under the layer alone. Atoms count as bonded within 1.22 times the sum of their covalent radii plus 0.1 Å, and hollows of different stacking aren't told apart. Wavenumbers are with the slab held still, so by the reduced mass the stretch of a bond to one of its atoms is too low, by up to about half where that atom is much the lighter. The layer is held still too, so the stretch of a heavy atom's bond to one of its light atoms can be several times too low. The layer's copies are spectators, and whatever the equation names is added to them. Every structure has that same count, which stay whole on the slab but are arranged anew, and its energy is taken against the layer alone, as its own search arranged it, which needn't be the lowest way. What is added can squeeze the spectators into the rest of a small cell, which can cost more than on a wide face at this coverage. Only a metal atom that is added, bare or in a complex, may bond to spectators, and not if one of its ligands is their like. Any other bond to one counts as another species, and so as another step. Whether such a layer would form, or last at a process's temperature, isn't tested here.", "the_layer_alone_in_rev-vdW-DF2": {"copies_by_their_bonds": {"C to 1 Ru": 6}}, "known_errors": ["Against 9 binding energies of H, O and small molecules on Ru, Rh and Ir, derived from measurements, the mean absolute error was 0.33 eV (29% of the mean size) in rev-vdW-DF2, 0.49 (43%) in r²SCAN+rVV10, 0.33 (29%) in optB88-vdW and 0.29 (25%) in RPBE. In rev-vdW-DF2, all of them were too strong. RPBE's error is mostly that of NH₃ and two alkanes, which it binds too weakly or not at all. In rev-vdW-DF2, 7 differences between them of over 0.2 eV (0.61 on average) were 25% off, and 100% had the right sign. So rev-vdW-DF2 missed our pass mark (0.2 eV and 25%, with differences under 50% off and 85% right in sign). Trends between faces are barely tested. No measured case had a halogen, a precursor or a large ligand, or was on Mo or a compound.", "That check is of clean faces. Among spectators only two values were checked, water's binding among O on Ru and CO's barrier to burning among O on Rh (with 0.44 of a layer, against the measured 0.5), and the mean absolute error was 0.18 eV (20% of the mean size) in rev-vdW-DF2, 0.33 (37%) in r²SCAN+rVV10, 0.18 (21%) in optB88-vdW and 0.27 (30%) in RPBE. These are too few for a pass.", "A lower arrangement may exist. A fragment that is no step's reactant has seldom had such a start.", "Of 161 random states and tops on covered faces, a search twice as long from another seed found one lower by over 0.1 eV for 29 (18%), by 1.12 eV at most, and only a higher one for 25. It found one for 1 of the 2 that had none.", "In 14 random cases with no spin in the narrower cells, VASP's r²SCAN+rVV10 gave the saddles' heights over their two ends within 0.008 eV of this program's on average (1.0% of their mean size), and 0.04 eV at worst."], "search": "The learned potential PET-MAD relaxed 72 starts, and then 32 changes to the lowest. Some were set aside, as it bonded to a spectator (4 starts). Another learned potential relaxed the lowest again. DFT relaxed 5 of the proposed structures.", "reaction": "H2O(g) → O* + H2(g)", "its_energy_eV": {"covered": {"rev-vdW-DF2": -0.39, "r²SCAN+rVV10": -0.49, "optB88-vdW": -0.49, "RPBE": 0.03, "range": "0.52 eV, 149% of their mean size (0.10 eV without RPBE)", "signs": "too near zero to tell"}, "clean": {"rev-vdW-DF2": -0.23, "r²SCAN+rVV10": -0.3, "optB88-vdW": -0.33, "RPBE": 0.26}}, "rise_from_the_clean_face_eV": {"rev-vdW-DF2": -0.16, "r²SCAN+rVV10": -0.18, "optB88-vdW": -0.16, "RPBE": -0.24, "range": "0.08 eV, 43% of their mean size (0.02 eV without RPBE)", "signs": "agree"}, "in_rev-vdW-DF2": {"bonded": "O to 2 Si", "bonded_on_the_clean_face": "O to 2 Ru and 1 Si", "bonds_to_the_slab_Å": {"O1–Si(s)": [1.78, 1.78]}, "bader_charge_e": -1.5, "work_function_eV": {"the_layer_alone": 5.67, "with_it": 5.73}, "wavenumbers_cm-1": "142 421 505", "to_the_nearest_spectators_Å": ["O1–C(l) 3.25", "O1–C(l) 3.25", "O1–C(l) 3.61"], "structure_Å": "O1 0.00 0.00 1.09; Si(s) 0.57 1.27 -0.02; Si(s) -1.00 -0.96 -0.02; C(l) 2.94 1.15 1.86; C(l) -0.11 -3.16 1.85; C(l) -3.43 -0.83 1.87"}, "run_times": ["a search for a fragment's layers with the learned potential PET-MAD (92 atoms): 1,372 s on 16 vCPUs (AMD EPYC).", "anneals by molecular dynamics, and relaxations with a learned potential, and not DFT (76 atoms): 104 s on one shared H100.", "relaxations with a learned potential, and not DFT, 2 runs (76 to 77 atoms): 1 s each on one shared H100.", "rev-vdW-DF2 relaxation of a slab in our DFT code, 10 runs (76 to 77 atoms): 57 to 296 s each on 16 vCPUs (AMD EPYC, Intel Xeon).", "rev-vdW-DF2 single point on a slab in our DFT code, with a search for lower electronic states, 4 runs (76 to 77 atoms): 23 to 244 s each on 16 vCPUs (AMD EPYC).", "a search for a fragment's poses with the learned potential PET-MAD (65 atoms): 41 s on 16 vCPUs (AMD EPYC).", "a search for a fragment's poses among spectators with the learned potential PET-MAD (77 atoms): 140 s on 16 vCPUs (AMD EPYC).", "r²SCAN+rVV10 single point on a slab in our DFT code, with a search for lower electronic states, 2 runs (76 to 77 atoms): 78 to 113 s each on 16 vCPUs (AMD EPYC).", "optB88-vdW single point on a slab in our DFT code, with a search for lower electronic states, 2 runs (76 to 77 atoms): 29 to 42 s each on 16 vCPUs (AMD EPYC).", "RPBE single point on a slab in our DFT code, with a search for lower electronic states, 2 runs (76 to 77 atoms): 29 to 30 s each on 16 vCPUs (AMD EPYC, Intel Xeon).", "rev-vdW-DF2 force constants of an adsorbate by finite differences in our DFT code (77 atoms): 93 s on 16 vCPUs (Intel Xeon)."]}